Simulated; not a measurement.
{"formula": "Pd4Ga3Si", "space_group": "R3", "property": "electric field gradients and quadrupole couplings", "method": {"name": "r²SCAN", "program": "our DFT code", "known_error": "In our tests on 74 crystals, 83 quadrupole couplings of various elements lay typically 10% from the measured ones, and within 25% four times in five, though small ones can be far off."}, "notes": ["The gradients are for atoms at rest. Vzz is the tensor's principal value of largest size. A coupling is the size of eQVzz/h, for the isotope's tabulated quadrupole moment Q (Stone, IAEA, INDC(NDS)-0833, 2021). A site's number counts its element's sites in the structure's order."], "caution": "Some of these results are doubtful; see the notes after them.", "structure": {"cell": {"a": 6.959, "c": 8.325}, "sites": [["Pd", "3a", 0, 0, 0], ["Pd", "9b", 0.0265, 0.2596, 0.4917], ["Ga", "9b", 0.1097, 0.7101, 0.9173], ["Si", "3a", 0, 0, 0.7073]], "relaxed_in": "r²SCAN", "starting_structure": "a calculated one, made by putting other elements into a structure from the Materials Project or the Crystallography Open Database and relaxing it with the learned potential PET-OMat"}, "values": {"sites": {"Pd1": {"Vzz_1e21_V_per_m2": 1.06, "asymmetry": 0.0, "isotope": "105Pd", "quadrupole_coupling_size_MHz": 16.9, "highest_NQR_line_MHz": 5.08}, "Pd2": {"Vzz_1e21_V_per_m2": -1.42, "asymmetry": 0.17, "isotope": "105Pd", "quadrupole_coupling_size_MHz": 22.7, "highest_NQR_line_MHz": 6.76}, "Ga": {"Vzz_1e21_V_per_m2": -5.17, "asymmetry": 0.16, "Vzz_axis": "towards a neighbouring Pd", "isotope": "69Ga", "quadrupole_coupling_size_MHz": 21.4, "highest_NQR_line_MHz": 10.7}, "Si": {"Vzz_1e21_V_per_m2": -3.31, "asymmetry": 0.0}}}, "ground_state": {"method": "r²SCAN", "program": "our DFT code", "energy_above_hull_meV_per_atom": 9, "magnetic_order": "none"}, "notes_on_the_results": {"notes": ["By Löwdin's projections, Ga's p orbital along the axis of Vzz holds 0.81 electrons, and the two across it 0.69 each on average. These counts move charge from anions to cations, so they compare only between sites with like neighbours, and to about 0.03 electron. In our tests an imbalance of under 0.2 electron followed the gradient poorly.", "The gradient at Pd1 and Pd2 is what is left of large parts that cancel. In our repeats of gradients over 0.3 × 10²¹ V/m² that passed our other checks, our DFT code's and VASP's sizes differed by over a quarter at 3 of 36 sites of Pd and 12 of 55 of Pt.", "At Pd1, Pd2 and Si, a coarser mesh of k-points may change the gradient by up to a quarter, or by 0.04 × 10²¹ V/m² where it is small."]}, "run_times": {"this_property": ["Our DFT code, r²SCAN single point with electric field gradients, 2 runs (8 atoms): 25 s (2,000 k-points) and 35 s (3,456 k-points) on 16 vCPUs (AMD EPYC).", "Our DFT code, r²SCAN single point (8 atoms, 864 k-points): 50 s on 4 vCPUs (AMD EPYC).", "Together these used 19 vCPU-minutes."]}}